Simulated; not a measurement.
{"formula": "CdBeSe2", "space_group": "I-42d", "property": "band gap under pressure", "method": {"name": "r²SCAN, from cells of slightly less and more volume with the shape and atoms relaxed, at 0 K", "program": "dft", "known_error": "In our tests of r²SCAN on nine mostly stiff crystals without moments, the gap's dE/d ln V was on average 1.0 eV from the measured one and its dE/dP 7 meV per GPa, though a soft crystal's error per GPa can be many times that."}, "notes": ["The remaining notes are on the crystal's structure and ground state.", "The gap in r²SCAN is typically 20 to 30% too narrow, by our tests."], "values": {"gap_slope_with_pressure_meV_per_GPa": 53.3, "gap_slope_with_log_volume_eV": -3.39, "least_direct_gap_slope_with_log_volume_eV": -3.39, "hydrostatic_bulk_modulus_GPa": 63.5}, "structure": {"cell": {"a": 5.731, "c": 10.8}, "sites": [["Cd", "4a", 0, 0, 0], ["Be", "4b", 0, 0, 0.5], ["Se", "8d", 0.3088, 0.25, 0.125]], "relaxed_in": "r²SCAN", "starting_structure": "a calculated one from the Alexandria database"}, "ground_state": {"method": "r²SCAN", "program": "dft", "energy_above_hull_meV_per_atom": 29, "band_gap_eV": 2.33, "magnetic_order": "none"}, "notes_on_the_results": {"notes": ["With 2% less and more volume (steps of 0.02 in ln V), and the shape and atoms relaxed, the pressure changes by +1.32 and −1.22 GPa, which is a bulk modulus of 63.5 GPa. Each 1% of volume changes a by 0.28% and c by 0.44%.", "The r²SCAN gap changes by +68 meV when squeezed and by −68 meV when stretched, so dE/d ln V is −3.39 eV and dE/dP is 53.3 meV per GPa.", "The gap stays direct, so the least direct gap has nearly the same slope."]}, "run_times": {"this_property": ["r²SCAN relaxation in a fixed cell, 5 runs (8 atoms, 245 k-points): from 17 s (1 step) to 39 s (2 steps) on 4 vCPUs (AMD EPYC), summing to 2.2 min.", "r²SCAN single point with band energies, 3 runs (8 atoms, 75 k-points, bands at 37 k-points): 12 s each on 4 vCPUs (AMD EPYC), summing to 36 s.", "Together these used 11 vCPU-minutes."]}}